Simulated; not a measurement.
{"formula": "BaIrSn", "space_group": "C2/m", "property": "electric field gradients and quadrupole couplings", "method": {"name": "r²SCAN", "program": "dft", "known_error": "These runs use's own PAW data, which differ from the ground state's."}, "notes": ["The gradients are for atoms at rest. Vzz is the tensor's principal value of largest size. A coupling is the size of eQVzz/h, for the isotope's tabulated quadrupole moment Q (Stone, IAEA, INDC(NDS)-0833, 2021).", "Spin–orbit coupling is left out, which can move the gradients at and beside Ir and Sn. In our tests it moved some heavy elements' by next to nothing, and Bi's in Bi₂Se₃ by over half."], "caution": "Some of these results are doubtful; see the notes after them.", "values": {"sites": {"Ba": {"Vzz_1e21_V_per_m2": -8.74, "asymmetry": 0.12, "isotope": "137Ba", "quadrupole_coupling_size_MHz": 49.9, "highest_NQR_line_MHz": 25.0}, "Ir": {"Vzz_1e21_V_per_m2": 26.4, "asymmetry": 0.3, "Vzz_axis": "at 82° to its shortest bond (to Sn)", "isotope": "191Ir", "quadrupole_coupling_size_MHz": 522, "highest_NQR_line_MHz": 265}, "Sn": {"Vzz_1e21_V_per_m2": 19.4, "asymmetry": 0.69}}}, "structure": {"cell": {"a": 12.677, "b": 4.599, "c": 6.009, "beta": 99.96}, "sites": [["Ba", "4i", 0.12, 0, 0.3349], ["Ir", "4i", 0.207, 0, 0.9008], ["Sn", "4i", 0.4011, 0, 0.1626]], "relaxed_in": "r²SCAN", "starting_structure": "a calculated one from the Alexandria database"}, "ground_state": {"method": "r²SCAN", "program": "dft", "energy_above_hull_meV_per_atom": 21, "magnetic_order": "none"}, "notes_on_the_results": {"notes": ["By Löwdin's projections in the DFT code, Ir's d orbitals hold 8.16 electrons, and dxy + dx²−y² − (dxz + dyz)/2 − dz² is −0.31, with z along the axis of Vzz. These counts move charge from anions to cations, so they compare only between sites with like neighbours, and to about 0.03 electron. A positive imbalance makes Vzz more positive, but uneven p orbitals, which aren't counted, often outweigh it.", "The gradient at Ir is less sure than the known error says.", "At Ba and Sn, a coarser mesh of k-points may change the gradient by up to a quarter, or by 0.04 × 10²¹ V/m² where it is small."]}, "run_times": {"this_property": ["r²SCAN single point with electric field gradients (6 atoms, 2,520 k-points): 34 s on 16 vCPUs (Intel Xeon).", "r²SCAN single point with electric field gradients on a coarser k-mesh as a check (6 atoms, 1,200 k-points): 1.8 min on 4 vCPUs (Intel Xeon).", "r²SCAN single point (6 atoms, 576 k-points): 34 s on 4 vCPUs (AMD EPYC).", "Together these used 18 vCPU-minutes."]}}